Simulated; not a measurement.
{"formula": "CaCo2P2", "space_group": "P-3m1", "property": "Bader charges", "method": {"name": "r²SCAN, with Bader's analysis of the density", "program": "our DFT code", "known_error": "In our tests on over 100 crystals, our DFT code's and VASP's mean charges of an element differed by 0.01 e in the median, and by about 0.3 e at most, in perchlorates, where our DFT code's match a calculation with all the electrons."}, "notes": ["A Bader charge is not an oxidation state: in a salt it's usually smaller, and in an alloy it also counts how the atoms share the space.", "Our own script averages the atoms' charges, and gives any maximum of the density on a bond between two like atoms of a non-metal or metalloid to those atoms.", "Electrons between the atoms, as in an electride, count as an atom's unless the density has a maximum there.", "The remaining notes are on the crystal's structure and ground state.", "r²SCAN puts the magnetic metals Cr, Fe and Co too low in energy beside many of their compounds, so one that has been made can seem unstable, most of all where that element is among its competing phases."], "caution": "The crystal's structure or ground state is in some doubt; see the notes after the results.", "structure": {"cell": {"a": 3.694, "c": 6.59}, "sites": [["Ca", "1a", 0, 0, 0], ["Co", "2d", "1/3", "2/3", 0.3748], ["P", "2d", "1/3", "2/3", 0.7031]], "relaxed_in": "r²SCAN", "starting_structure": "a calculated one from the Open Quantum Materials Database"}, "values": {"mean_charges_e": {"Ca": 1.37, "Co": 0.11, "P": -0.79}, "mean_basin_volumes_Å3": {"Ca": 12.9, "Co": 12.6, "P": 19.9}}, "ground_state": {"method": "r²SCAN", "program": "our DFT code", "energy_above_hull_meV_per_atom": 95, "magnetic_order": "none"}, "notes_on_the_results": {"notes": ["The remaining notes are on the crystal's structure and ground state.", "The crystal lies 95 meV per atom above another structure of this formula, one from the Materials Project in space group I4/mmm."]}, "run_times": {"this_property": ["Our DFT code, r²SCAN single point with Bader charges (5 atoms, 1,352 k-points): 25 s on 4 vCPUs (Intel Xeon)."]}}